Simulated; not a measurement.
{"formula": "Ce2PuSb2N2", "space_group": "C2/m", "property": "orbital make-up of the electronic states", "method": {"name": "r²SCAN, with Löwdin's projections of the states", "program": "our DFT code", "known_error": "In our tests on 61 crystals, our DFT code and VASP agreed within 0.05 eV on a centre and 1 point on a share nine times in ten, but another choice of orbitals often changes a share by 10 to 60% of itself, and typically moves a centre by 0.1 eV, or by 0.3 for an early metal's d and 0.7 for a metal's p."}, "notes": ["Our DFT code projects the states on free atoms' orbitals, made orthogonal by Löwdin's method, and our own script averages over energy, so counts and shares are approximate.", "A shell's centre is the mean energy of the middle 80% of its filled states, over all its element's atoms, and its marks are the means around their 10% and 90% points. Its count includes its share of the bonds, so a formally empty shell has one too.", "What a shell has below the lowest energy that is counted, as in the 2s bands of N, O and F, is left out, so its count can be short.", "Energies are from the valence-band top, and states are counted down to −12 eV, or −17 for Sb 5s. A shell may have gaps between its marks, so its centre is a mean and needn't be a level. Weight in a distant band can pull a mark far out, and the centre too.", "In reality the 5f states of Pu are much changed by spin–orbit coupling and by correlation, which are left out, so their figures are only a rough guide.", "The shares of the highest filled and the lowest empty state are means over any states that are degenerate with them. Those within 0.3 eV can differ, since a flatter band nearby can outweigh that state.", "The rest of the states lies in shells that aren't named, such as most elements' outer s, or in no orbital, as between the atoms. Most metals' empty p shells aren't projected on, so their neighbours' counts and shares take in part of that weight.", "The d shells of Ce and Pu are wide enough to take in part of the neighbours' states, so their weight in the filled states can be too high.", "These states are calculated without spin–orbit coupling, which would split Ce 4f and Sb 5p.", "The remaining notes are on the crystal's structure and ground state.", "r²SCAN leaves the 4f electron of trivalent Ce at the Fermi level, which can make an insulator a metal. A partly filled 4f shell has several states in r²SCAN, and a calculation can end in one that is up to 0.1 eV per atom above the lowest.", "A partly filled 5f shell has several states in r²SCAN, and a calculation can end in one that is up to 0.1 eV per atom above the lowest, with another gap and another ranking of the magnetic orders.", "r²SCAN puts the filled 5f levels of plutonium too high and the empty ones too low, so the real gap may be much wider than r²SCAN's.", "r²SCAN can choose the wrong magnetic order, or give one to a crystal that really has none."], "caution": "The crystal's structure or ground state is in some doubt; see the notes after the results.", "values": {"filled_shells": {"Ce 5d": {"electrons_per_atom": 1.8, "centre_eV": -2.85, "lower_mark_eV": -6.2, "upper_mark_eV": -0.9}, "Ce 4f": {"electrons_per_atom": 1.0, "centre_eV": -1.22, "lower_mark_eV": -3.1, "upper_mark_eV": -0.1}, "Pu 6d": {"electrons_per_atom": 2.2, "centre_eV": -2.99, "lower_mark_eV": -8.2, "upper_mark_eV": -0.6}, "Pu 5f": {"electrons_per_atom": 5.2, "centre_eV": -1.18, "lower_mark_eV": -2.5, "upper_mark_eV": -0.3}, "Sb 5s": {"electrons_per_atom": 1.5, "centre_eV": -8.85, "lower_mark_eV": -9.8, "upper_mark_eV": -6.7}, "Sb 5p": {"electrons_per_atom": 3.4, "centre_eV": -2.01, "lower_mark_eV": -3.7, "upper_mark_eV": -0.6}, "N 2p": {"electrons_per_atom": 3.7, "centre_eV": -2.93, "lower_mark_eV": -3.9, "upper_mark_eV": -1.6}}, "shares_within_0.3_eV_of_the_valence_band_top_percent": {"Pu 5f": 33, "Ce 4f": 29, "Sb 5p": 20, "Ce 5d": 7, "Pu 6d": 6, "N 2p": 1, "Sb 5s": 1, "the rest": 2}, "shares_within_0.3_eV_of_the_conduction_band_bottom_percent": {"Ce 4f": 76, "Pu 5f": 16, "Ce 5d": 3, "Sb 5p": 2, "Pu 6d": 2, "the rest": 1}, "shares_of_the_highest_filled_state_percent": {"Pu 5f": 45, "Ce 4f": 26, "Sb 5p": 18, "Ce 5d": 7, "Pu 6d": 2, "the rest": 2}, "shares_of_the_lowest_empty_state_percent": {"Pu 5f": 49, "Ce 4f": 39, "Sb 5p": 5, "Pu 6d": 3, "Ce 5d": 2, "Sb 5s": 1, "the rest": 1}}, "structure": {"cell": {"a": 12.482, "b": 4.068, "c": 7.3, "beta": 119.51}, "sites": [["Ce", "4i", 0.2035, 0, 0.7718], ["Pu", "2a", 0, 0, 0], ["Sb", "4i", 0.4427, 0, 0.6464], ["N", "4i", 0.1998, 0, 0.0794]], "relaxed_in": "r²SCAN", "starting_structure": "a calculated one from the Alexandria database"}, "ground_state": {"method": "r²SCAN", "program": "our DFT code", "energy_above_hull_meV_per_atom": 16, "magnetic_order": "antiferromagnetic"}, "notes_on_the_results": {"notes": ["The remaining notes are on the crystal's structure and ground state.", "The ground state's moments on plutonium are the spins alone, without the orbital moments that spin–orbit coupling brings. The real moments on plutonium, and their order, may be quite different, or they may vanish."]}, "run_times": {"this_property": ["Our DFT code, r²SCAN single point with density of states (14 atoms, 8×8×8 k-mesh, 15×15×15 k-mesh for the density of states, spin-polarised): 8.0 min on 16 vCPUs (Intel Xeon)."]}}